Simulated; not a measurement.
{"formula": "Ba4RhO6", "space_group": "R-3c", "property": "surface energy and band edges", "of": {"face": "(0 2 -2 1)", "termination": "half a plane of Ba2Rh, with O at 0.48 Å beneath it as cut"}, "method": {"name": "r²SCAN on a slab", "program": "dft", "known_error": "Magnets with a gap are untested, and on ten faces of other crystals ionisation energies were on average 0.8 eV too low in r²SCAN and 0.4 eV off in HSE06, and up to 1.7 and 1.1 too low."}, "notes": ["The slab was started in the crystal's magnetic order, and no other was tried at the face.", "The band edges given are the crystal's own.", "The surface stress is rough: in our test on one face of a metal, it went from 0.8 to 1.9 N/m with the mesh and the thickness.", "The moments are sizes, for each element's outermost atoms, however deep those lie. Each is within a sphere whose radius is about 0.4 of its atom's shortest bond, so a change in that bond at the face changes the value by that alone.", "The cut leaves half of one plane on each side, and a face that ends in a whole plane can have very different values.", "The cut breaks 19.7 Ba–O (2.61 to 2.91 Å) and 3.3 Rh–O (2.04 to 2.12 Å) bonds per nm², for the two new faces together.", "The slab's atoms weren't shaken in DFT, so any distortion that orders the orbitals at the face may have been missed. In our tests with a U on six faces whose ions have a choice of orbitals, shaking lowered two surface energies, by 12 and 23%.", "The slab is bare and stoichiometric. A learned potential (PET-OMat) chose its cut and starting positions, from which r²SCAN relaxed it, with its middle held. A reconstruction may have been missed.", "The remaining notes are on the crystal's structure and ground state.", "r²SCAN can choose the wrong magnetic order, or give one to a crystal that really has none."], "caution": "Some of these results are doubtful; see the notes after them.", "structure": {"cell": {"a": 10.223, "c": 12.652}, "sites": [["Ba", "6a", 0, 0, 0.25], ["Ba", "18e", 0.3691, 0, 0.25], ["Rh", "6b", 0, 0, 0], ["O", "36f", 0.0219, 0.176, 0.4064]], "relaxed_in": "r²SCAN", "starting_structure": "a calculated one from the Alexandria database", "slab": {"atoms": 220, "thickness_A": 20.9, "surface_cell": {"a": 10.29, "b": 17.78, "gamma": 89.7}}}, "values": {"surface_energy_J_per_m2": 0.78, "ionisation_energy_eV": 2.59, "electron_affinity_eV": 2.37, "work_function_eV": 2.57, "gap_at_face_eV": 0.0, "tensile_surface_stress_averaged_over_directions_N_per_m": 0.8, "outer_atoms_move_out_from_slab_middle_A": {"Rh": -0.49, "Ba": {"least": -0.16, "greatest": 0.07}}, "moment_within_spheres_of_topmost_atoms_μB": {"Rh": 0.01}, "their_moment_within_spheres_in_the_crystal_μB": {"Rh": 0.51}}, "ground_state": {"method": "r²SCAN", "program": "dft", "energy_above_hull_meV_per_atom": 0, "magnetic_order": "antiferromagnetic"}, "notes_on_the_results": {"notes": ["The slab has next to no gap. That may be because its faces have states of their own, but also because its d or f electrons have filled other orbitals than in the crystal, so all its values are doubtful.", "A calculation of the band edges in HSE06 failed.", "The remaining notes are on the crystal's structure and ground state.", "A distortion to a lower symmetry strains the crystal by up to 0.5% and shifts atoms by up to 0.05 Å, which is averaged out in the structure that is given.", "Without a U, the gap in r²SCAN of a compound with moments on an open d shell can be several times too narrow.", "The ground state leaves out spin–orbit coupling, which is strong on Rh, and can change or remove the moments, and with them the order and any gap."]}, "run_times": {"this_property": ["The learned potential PET-OMat, first guess at the structure, which DFT may not use (44 atoms): 7 s on 4 vCPUs (Intel Xeon).", "The learned potential PET-OMat, screening and relaxations of candidate slabs, 5 runs: from 8 s (at most 96 atoms) to 5.0 min (at most 200 atoms, 4 faces) on 16 vCPUs (AMD EPYC), summing to 14 min.", "r²SCAN relaxation in a fixed cell, 9 runs (spin-polarised, cell with vacuum): from 6.9 min (88 atoms, 12 k-points, 7 steps) to 37 min (88 atoms, 9 k-points, 24 steps) on 16 vCPUs (Intel Xeon), summing to 3.0 h.", "r²SCAN relaxation in a fixed cell, 3 runs (spin-polarised, cell with vacuum): from 40 min (132 atoms, 16 k-points, 9 steps) to 56 min (132 atoms, 12 k-points, 12 steps) on 32 vCPUs (Intel Xeon), summing to 2.3 h.", "r²SCAN single point, 18 runs (spin-polarised): from 43 s (44 atoms, 48 k-points) to 30 min (132 atoms, 9 k-points, cell with vacuum) on 16 vCPUs (Intel Xeon), summing to 2.4 h.", "r²SCAN single point, 4 runs (spin-polarised, cell with vacuum): from 17 min (132 atoms, 36 k-points) to 68 min (220 atoms, 24 k-points) on 32 vCPUs, summing to 2.3 h.", "r²SCAN single point with band energies, 5 runs (spin-polarised): from 20 s (44 atoms, 12 k-points, bands at 1 k-point) to 25 min (132 atoms, 12 k-points, bands at 17 k-points, cell with vacuum) on 16 vCPUs (Intel Xeon), summing to 66 min.", "r²SCAN single point with band energies, 2 runs (bands at 14 k-points, spin-polarised, cell with vacuum): 31 min (132 atoms, 36 k-points) and 1.9 h (220 atoms, 24 k-points) on 32 vCPUs (Intel Xeon).", "HSE06 single point with band energies (44 atoms, 12 k-points, bands at 1 k-point, spin-polarised): 1.8 min on 32 vCPUs (Intel Xeon).", "HSE06 single point (88 atoms, 6 k-points, spin-polarised, cell with vacuum): 12 min on 32 vCPUs (Intel Xeon).", "HSE06 single point, 3 runs (88 atoms, 4 k-points, spin-polarised, cell with vacuum): 20 to 24 min each on 16 vCPUs (Intel Xeon), summing to 68 min.", "HSE06 single point, out of memory (132 atoms, 4 k-points, spin-polarised, cell with vacuum): 33 s on 16 vCPUs (Intel Xeon).", "Together these used 358 vCPU-hours.", "These runs were for 5 cuts of its faces together."]}}